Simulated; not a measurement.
{"formula": "YSc2Ga", "space_group": "P4/mmm", "property": "relaxed structure and formation energy", "method": {"name": "r²SCAN", "program": "dft", "known_error": "On alloys and other crystals with few anions or none in our tests, it missed measured formation enthalpies by 0.05 eV per atom and volumes by 1.5% on average. Its competing phases and elements may have used any of our builds. Put on one zero, their energies agreed within 0.13 meV per atom in nine of ten, but about one magnetic run in fifty ended in another state."}, "notes": ["A learned potential took the relaxation's first steps, and DFT finished it. No distortion of lower symmetry was looked for, except any that an order of spins or orbitals brings, so the crystal may be unstable against one.", "The hull is built from a list of measured and predicted phases of these elements, in the same method. Most of those were relaxed by a learned potential and then loosely by DFT, which in a few left the potential's cell as it was.", "In our tests the cohesive energies of 22 transition metals missed by 0.4 eV per atom on average, and a compound carries its elements' errors in proportion.", "The states at the Fermi level are averaged over about 0.1 eV.", "The formation energy is relative to hcp Y (ferromagnetic in r²SCAN, unlike the real metal; the moments lower that metal by about 40 meV per Y atom), hcp Sc (ferromagnetic in r²SCAN, unlike the real metal; the moments lower that metal by about 40 meV per Sc atom) and α-Ga.", "Our list of phases has no other structure of this formula, so none was compared."], "caution": "Some of these results are doubtful; see the notes after them.", "values": {"formation_energy_eV_per_atom": -0.294, "energy_above_hull_meV_per_atom": 137, "cohesive_energy_eV_per_atom": 4.05, "band_gap_eV": 0.0, "states_at_fermi_level_per_eV_per_atom": 1.04, "unenhanced_sommerfeld_coefficient_mJ_per_K2_per_mol_of_atoms": 2.44, "density_g_per_cm3": 4.33, "volume_Å3_per_atom": 23.85, "magnetic_order": "ferromagnetic", "kind_of_order_is_decided_in_this_method": false, "net_moment_μB_per_formula_unit": 0.45, "dimensions_of_bonding": 3, "is_polar": false, "nearest_neighbours_Å": {"Sc–Ga": 2.91, "Y–Y": 3.34}, "neighbours": {"Y": "4 Y at 3.34 Å and 8 Sc at 3.49 Å [cuboctahedron]", "Sc": "4 Ga at 2.91 Å, 5 Sc (4 at 3.34 and 1 at 3.39 Å) and 4 Y at 3.49 Å", "Ga": "8 Sc at 2.91 Å"}, "shortest_distances_of_other_pairs_Å": {"Ga–Ga": 3.34}, "lowest_mixture_of_other_formulas": [{"formula": "YScGa", "space_group": "Pnma", "share_of_atoms": 0.75, "formation_energy_eV_per_atom": -0.575, "structure_is_by_analogy": true}, {"formula": "Sc", "share_of_atoms": 0.25}], "energy_above_that_mixture_meV_per_atom": 137}, "structure": {"cell": {"a": 3.342, "c": 8.54}, "sites": [["Y", "1a", 0, 0, 0], ["Sc", "2h", 0.5, 0.5, 0.3013], ["Ga", "1b", 0, 0, 0.5]], "relaxed_in": "r²SCAN", "before_relaxation": {"source": "a calculated one from the Alexandria database", "space_group": "P4/mmm", "cell": {"a": 3.351, "c": 8.44}, "sites": [["Y", "1a", 0, 0, 0], ["Sc", "2h", 0.5, 0.5, 0.2958], ["Ga", "1b", 0, 0, 0.5]]}}, "notes_on_the_results": {"notes": ["The magnetic order is undecided, since the lowest states are too close to rank with confidence. DFT often gives a metal weak moments that the real one lacks, so this one's may not be real."]}, "run_times": {"relaxation_and_ground_state": ["The learned potential PET-MAD, first guess at the structure, which DFT may not use (4 atoms): 10 s on 4 vCPUs (AMD EPYC).", "r²SCAN single point, 11 runs: from 7 s (4 atoms, 100 k-points, spin-polarised) to 21 s (4 atoms, 432 k-points, spin-polarised, light settings) on 4 vCPUs (Intel Xeon), summing to 2.7 min.", "r²SCAN relaxation (4 atoms, 384 k-points, spin-polarised, 5 steps): 28 s on 4 vCPUs (Intel Xeon).", "r²SCAN relaxation, 2 runs (4 atoms, 2,250 k-points, 4 steps): 6 s and 33 s (spin-polarised) on 16 vCPUs.", "r²SCAN single point with band energies (4 atoms, 2,250 k-points, bands at 234 k-points, spin-polarised): 25 s on 16 vCPUs (Intel Xeon).", "Together these used 30 vCPU-minutes."]}}